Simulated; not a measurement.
{"formula": "C4H4CuIN2S", "space_group": "P-1", "property": "band gap under pressure", "method": {"name": "r²SCAN+rVV10, from cells of slightly less and more volume with the shape and atoms relaxed, at 0 K", "program": "dft", "known_error": "In our tests of r²SCAN on nine mostly stiff crystals without moments, the gap's dE/d ln V was on average 1.0 eV from the measured one and its dE/dP 7 meV per GPa, though a soft crystal's error per GPa can be many times that."}, "notes": ["Its molecules, chains or layers are only weakly bound to one another, so the modulus, and any slope per GPa, is rough.", "The slopes leave out spin–orbit coupling, which can change them.", "The remaining notes are on the crystal's structure and ground state.", "r²SCAN binds monovalent Cu in halides too weakly against divalent Cu and the metal, by 0.3 to 0.5 eV for each Cu atom in our tests against measurement. So it makes the real CuCl, CuBr and CuI unstable, and halides with less Cu too stable.", "r²SCAN+rVV10 puts Cu's and Ag's filled d levels too high, so such a compound's gap is typically 0.6 to 1.1 eV too narrow, and can close."], "caution": "Some of these results are doubtful; see the notes after them.", "structure": {"cell": {"a": 7.134, "b": 7.879, "c": 13.991, "alpha": 75.2, "beta": 81.59, "gamma": 64.33}, "sites": [["Cu", "2i", 0.1519, 0.1822, 0.2514], ["Cu", "2i", 0.1631, 0.5201, 0.7098], ["C", "2i", 0.0476, 0.2295, 0.4752], ["C", "2i", 0.0774, 0.7257, 0.3608], ["C", "2i", 0.1941, 0.0666, 0.0655], ["C", "2i", 0.2448, 0.5596, 0.3978], ["C", "2i", 0.2563, 0.5063, 0.5001], ["C", "2i", 0.2657, 0.9561, 0.9937], ["C", "2i", 0.4337, 0.7822, 0.0161], ["C", "2i", 0.4551, 0.845, 0.1716], ["N", "2i", 0.0619, 0.1767, 0.5761], ["N", "2i", 0.117, 0.6058, 0.5628], ["N", "2i", 0.2819, 0.0139, 0.1523], ["N", "2i", 0.4764, 0.2674, 0.8973], ["H", "2i", 0.0477, 0.7855, 0.2829], ["H", "2i", 0.0602, 0.2046, 0.0529], ["H", "2i", 0.1806, 0.0488, 0.6054], ["H", "2i", 0.1922, 1.0044, 0.9236], ["H", "2i", 0.3593, 0.4736, 0.3498], ["H", "2i", 0.3841, 0.3755, 0.5341], ["H", "2i", 0.3515, 0.397, 0.8788], ["H", "2i", 0.5041, 0.6822, 0.9671], ["S", "2i", 0.2363, 0.0862, 0.407], ["S", "2i", 0.4172, 0.2212, 0.7241], ["I", "2i", 0.1163, 0.5256, 0.1421], ["I", "2i", 0.2659, 0.7653, 0.7631]], "relaxed_in": "r²SCAN+rVV10", "starting_structure": "a measured one from the Crystallography Open Database"}, "values": {"gap_slope_with_pressure_meV_per_GPa": -3.4, "gap_slope_with_log_volume_eV": 0.05, "least_direct_gap_slope_with_log_volume_eV": -0.03, "hydrostatic_bulk_modulus_GPa": 15.5}, "ground_state": {"method": "r²SCAN+rVV10", "program": "dft", "energy_above_hull_meV_per_atom": 225, "band_gap_eV": 0.88, "band_gap_with_spin_orbit_eV": 0.87, "magnetic_order": "none"}, "notes_on_the_results": {"notes": ["With 2% less and more volume (steps of 0.02 in ln V), and the shape and atoms relaxed, the pressure changes by +0.34 and −0.28 GPa, which is a bulk modulus of 15.5 GPa. Each 1% of volume changes a by 0.66%, b by 0.41% and c by 0.20%, and the angles too.", "The r²SCAN+rVV10 gap changes by 0 meV when squeezed and by +2 meV when stretched, so dE/d ln V is 0.05 eV and dE/dP is −3.4 meV per GPa. The two sides differ, so that slope is rough.", "The least direct gap changes by +2 meV when squeezed and by +1 meV when stretched, so its dE/d ln V is −0.03 eV and its dE/dP is 2.0 meV per GPa. The two sides differ, so that slope is rough.", "A slope of under 1 eV in the volume is within the method's error, so even its sign is unsure."]}, "run_times": {"this_property": ["r²SCAN+rVV10 relaxation in a fixed cell, 11 runs (52 atoms, 72 k-points): from 57 s (1 step) to 4.3 min (8 steps) on 16 vCPUs, summing to 28 min.", "r²SCAN+rVV10 single point with band energies, 3 runs (52 atoms, 40 k-points, bands at 37 k-points): 18 to 52 s each on 16 vCPUs, summing to 89 s.", "Together these used 7.8 vCPU-hours."]}}